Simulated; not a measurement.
{"formula": "Na2NiO2", "space_group": "Cmc2_1", "property": "band gap under pressure", "method": {"name": "r²SCAN+U (U = 2.4 eV on Ni), from cells of slightly less and more volume with the shape and atoms relaxed, at 0 K", "program": "dft", "known_error": "In our tests of r²SCAN on nine mostly stiff crystals without moments, the gap's dE/d ln V was on average 1.0 eV from the measured one and its dE/dP 7 meV per GPa, though a soft crystal's error per GPa can be many times that."}, "notes": ["The remaining notes are on the crystal's structure and ground state.", "In a compound of low-spin Fe, Co or Ni without moments, the gap in r²SCAN+U can be too wide as well as too narrow."], "values": {"gap_slope_with_pressure_meV_per_GPa": 18.3, "gap_slope_with_log_volume_eV": -1.46, "least_direct_gap_slope_with_log_volume_eV": -1.52, "hydrostatic_bulk_modulus_GPa": 79.4}, "structure": {"cell": {"a": 2.811, "b": 10.034, "c": 8.233}, "sites": [["Na", "4a", 0, 0.1041, 0], ["Na", "4a", 0, 0.3501, 0.1781], ["Ni", "4a", 0, 0.3785, 0.8459], ["O", "4a", 0, 0.0199, 0.2578], ["O", "4a", 0, 0.2212, 0.4406]], "relaxed_in": "r²SCAN+U (U = 2.4 eV on Ni)", "starting_structure": "a measured one from the Crystallography Open Database"}, "ground_state": {"method": "r²SCAN+U", "program": "dft", "energy_above_hull_meV_per_atom": 0, "band_gap_eV": 2.32, "magnetic_order": "none"}, "notes_on_the_results": {"notes": ["With 2% less and more volume (steps of 0.02 in ln V), and the shape and atoms relaxed, the pressure changes by +1.66 and −1.51 GPa, which is a bulk modulus of 79.4 GPa. Each 1% of volume changes a by 0.19%, b by 0.45% and c by 0.36%.", "The r²SCAN+U gap changes by +29 meV when squeezed and by −29 meV when stretched, so dE/d ln V is −1.46 eV and dE/dP is 18.3 meV per GPa.", "The least direct gap changes by +31 meV when squeezed and by −30 meV when stretched, so its dE/d ln V is −1.52 eV and its dE/dP is 19.1 meV per GPa."]}, "run_times": {"this_property": ["r²SCAN+U relaxation in a fixed cell, 8 runs (10 atoms, 432 k-points): from 10 s (1 step) to 16 s (4 steps) on 16 vCPUs (AMD EPYC), summing to 1.8 min.", "r²SCAN+U single point with band energies, 3 runs (10 atoms, 432 k-points): from 25 s (bands at 69 k-points) to 27 s (bands at 59 k-points) on 4 vCPUs (AMD EPYC), summing to 77 s.", "Together these used 33 vCPU-minutes."]}}